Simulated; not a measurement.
{"material": "amorphous SiO₂/largely crystalline HfO₂ with an oxide layer of 75% Tb and 25% Pr", "family": "dipole layers between amorphous silica and largely crystalline hafnia", "design": {"dopant": "Pr", "codopant": "Tb", "share": 75}, "added_cations_1e14_per_cm2": {"Pr": 1.81, "Tb": 5.44}, "method": "Learned potentials made this structure. NEP89 quenched the two films, and PET-MAD relaxed them, and then, with every mass set to 25 u, melted the middle of the stack at 5000 K, held it at 3200 K for 4.5 ps, cooled it to 1400 K in 9 ps and then to 100 K, and relaxed it. r²SCAN in our DFT code at 500 eV (PAW, Γ point, dipole correction) then relaxed it for up to 12 steps, towards 0.12 eV/Å. Atoms tagged 0 stayed where the potentials put them, and those tagged 2 moved as one body. The undoped stacks' and crystalline oxides' values were calculated beforehand in our DFT code, with the same PAW files. A threshold shift is the vacuum step of a blank, which is the same stack with a layer of HfO₂, less this stack's. The learned potential is poor for open 4f shells, so it melted La in place of Pr, and only the DFT relaxation tells the two apart. There Pr is trivalent, with its 4f electrons held in the core, so their levels are left out of the gap. The learned potential is poor for open 4f shells, so it melted Y in place of Tb, and only the DFT relaxation tells the two apart. There Tb is trivalent, with its 4f electrons held in the core, so their levels are left out of the gap.", "check_against_measurements": "This method missed its check: for six elements, differences between mean shifts were 0.32 V off, where 0.25 was allowed and predicting no change gives 0.44. That supports a large change's direction, and not its size. The other quantities are unchecked. No measured shift was compared for Pr. No measured shift was compared for Tb.", "limits": "There is no silicon channel, gate metal or fixed charge, and the layer was put at the interface by hand. The potentials have no explicit long-range electrostatics. PET-MAD's energies favour large dipoles more than r²SCAN's do, so it probably exaggerates differences between layers. The slab's free faces can set its gap. The melt's height is fixed by an assumed volume for each oxide, which the added thickness mostly repeats.", "note": "This is one small glass. Its step scatters from glass to glass by 0.6 to 1.2 V, depending on the layer, so only the mean of many is a prediction. A state's shares are as our DFT code divides it among the atoms, and another division would give other shares.", "caution": "Some of these results are doubtful; see the notes after them.", "zero_of_the_shifts": "The blank only adds HfO₂ to HfO₂, which should shift nothing, yet its vacuum step lies 0.26 ± 0.05 V from that of the stack with no layer, for an unknown cause. So the zero of these shifts is unsure by about that much, and those from the blank were mostly more negative than the measured ones.", "threshold_shift_of_all_cells_V": {"mean": -0.464, "standard_error": 0.074, "cells": 128, "mean_from_the_stack_with_no_layer": -0.199}, "r2SCAN": {"vacuum_step_hafnia_less_silica_eV": -0.095, "slab_gap_eV": 3.948, "highest_filled_state_shares": {"O": 0.96, "Si": 0.0, "Hf": 0.04, "Tb": 0.0, "Pr": 0.0}, "lowest_empty_state_shares": {"O": 0.65, "Si": 0.15, "Hf": 0.04, "Tb": 0.13, "Pr": 0.03}, "threshold_shift_V": -1.3, "largest_force_left_eV_per_angstrom": 0.115, "dopants": {"Pr": {"effective_coordination_number": 5.4, "oxygen_bond_angstrom": 2.396, "share_of_its_oxygens_on_Si": 0.5, "share_of_its_oxygens_on_Hf": 0.67}, "Tb": {"effective_coordination_number": 5.26, "oxygen_bond_angstrom": 2.282, "share_of_its_oxygens_on_Si": 0.44, "share_of_its_oxygens_on_Hf": 0.63}}, "Si_O_Si_bridges": 40, "oxygens_on_one_Si": 16, "O_O_bonds": 0}, "structure_from_the_learned_potentials": {"cell_angstrom": [10.5, 10.5, 29.0], "elements": "O O Si O Si O O O O O Si Si O O O O O O O Si O O Si O O O O O Si O O O O Si O Si O Si O O Si O O O Si O O O Si O Si Si Si Si Si O O O O O O O O O Si Si Si Si O Si O Si O O O Hf O O O O O O O Hf Hf O O O O O Hf Hf O O O O O O Hf Hf O O Hf O Hf O O Hf Hf O Hf Hf O O Hf O Hf O O Hf O O O O O O Hf O Hf O O Hf O O O Hf O Hf Hf O O Hf Hf O Tb Tb Tb Pr O Tb O Tb O Pr O O O Tb O O O O O O", "tags": "11101100100001111100010011001010101110101001101101000000001100000111111121221212111222211121221111211111122112211222122221212222112211121122211211111111111111111111", "positions_angstrom": [[1.069, 0.786, 14.638], [10.243, 4.432, 9.474], [2.23, 0.47, 9.51], [2.556, 7.418, 8.719], [3.941, 10.088, 11.855], [7.119, 1.494, 15.85], [2.048, 0.667, 7.892], [3.734, 3.728, 5.958], [1.287, 9.676, 9.808], [0.396, 8.59, 7.674], [4.088, 7.032, 8.369], [5.14, 9.681, 6.84], [4.251, 5.845, 7.281], [4.759, 1.182, 15.196], [5.212, 5.382, 12.057], [8.731, 1.705, 13.532], [0.41, 7.268, 10.139], [1.899, 3.907, 11.962], [7.866, 5.01, 7.57], [4.957, 4.532, 6.643], [5.914, 10.472, 8.041], [8.24, 10.493, 9.309], [1.022, 4.642, 8.532], [4.654, 8.32, 7.579], [6.266, 1.6, 10.174], [6.266, 9.043, 10.134], [7.579, 8.41, 7.87], [7.849, 2.363, 8.309], [8.284, 2.648, 12.351], [9.134, 9.117, 5.798], [6.556, 2.763, 12.452], [1.551, 3.405, 7.62], [6.937, 4.629, 9.932], [1.189, 8.236, 9.023], [4.806, 8.703, 12.078], [2.593, 3.406, 10.618], [6.969, 6.905, 11.202], [7.139, 3.821, 8.389], [2.308, 3.26, 16.385], [9.204, 5.132, 5.426], [1.709, 9.842, 14.197], [6.347, 9.361, 5.764], [3.873, 10.435, 6.167], [2.363, 4.639, 9.545], [6.387, 8.452, 11.642], [7.524, 7.031, 5.683], [4.222, 3.105, 10.856], [1.972, 1.936, 10.163], [2.306, 0.413, 6.308], [3.593, 10.408, 10.274], [7.704, 5.474, 6.021], [7.001, 9.549, 8.864], [0.225, 5.644, 5.814], [2.143, 3.384, 6.078], [7.676, 8.526, 6.245], [5.615, 3.677, 7.86], [6.231, 4.824, 5.614], [2.024, 1.841, 5.575], [4.899, 6.489, 9.663], [8.694, 2.068, 10.883], [0.423, 7.21, 5.358], [0.58, 5.734, 7.408], [1.295, 9.807, 5.643], [1.266, 4.502, 5.25], [0.193, 8.676, 6.083], [5.913, 5.754, 10.676], [5.389, 2.131, 11.418], [7.811, 1.494, 9.694], [8.87, 4.164, 12.388], [5.921, 0.39, 16.101], [4.803, 0.908, 12.294], [4.489, 5.475, 13.538], [9.256, 6.856, 21.916], [3.164, 6.38, 13.481], [7.507, 9.608, 23.689], [5.759, 8.319, 23.31], [2.427, 0.928, 18.044], [2.261, 4.336, 21.726], [2.11, 8.671, 18.489], [4.011, 1.926, 23.748], [7.4, 2.992, 19.607], [5.08, 0.505, 17.509], [0.583, 6.287, 20.025], [9.263, 3.077, 23.314], [0.508, 0.492, 22.215], [5.764, 4.327, 21.729], [0.512, 1.926, 23.743], [6.074, 9.132, 18.998], [9.368, 9.997, 16.534], [1.097, 3.483, 19.168], [9.257, 8.32, 23.308], [9.176, 6.563, 19.251], [4.004, 9.61, 23.684], [7.508, 7.168, 23.736], [4.052, 2.93, 18.942], [0.53, 0.934, 20.05], [5.926, 5.239, 18.274], [7.421, 6.064, 20.163], [7.508, 5.737, 22.21], [7.816, 9.302, 17.939], [8.438, 0.411, 19.113], [4.134, 5.608, 20.048], [4.001, 9.646, 18.815], [6.677, 9.469, 16.069], [2.446, 6.81, 19.326], [4.006, 7.17, 23.736], [4.008, 4.365, 23.681], [6.016, 2.929, 14.722], [2.29, 2.025, 19.78], [0.504, 9.611, 23.68], [4.007, 5.739, 22.21], [9.373, 5.193, 14.2], [3.833, 0.569, 20.164], [7.512, 1.924, 23.75], [4.009, 0.492, 22.222], [0.51, 4.366, 23.677], [5.684, 7.095, 19.283], [5.762, 9.578, 21.731], [2.259, 6.858, 21.912], [5.763, 3.074, 23.316], [2.261, 1.606, 21.927], [9.55, 8.46, 18.779], [5.758, 6.852, 21.919], [10.274, 3.623, 15.389], [2.256, 9.582, 21.726], [9.261, 4.331, 21.726], [2.261, 3.078, 23.312], [5.762, 1.603, 21.934], [3.866, 2.232, 17.032], [9.903, 2.287, 17.671], [9.259, 1.606, 21.93], [7.51, 0.489, 22.223], [3.995, 8.071, 20.066], [7.474, 7.292, 17.907], [1.948, 5.883, 17.53], [2.257, 8.322, 23.305], [4.431, 7.427, 17.614], [5.661, 3.94, 19.653], [0.508, 5.741, 22.204], [7.513, 4.364, 23.684], [9.252, 9.581, 21.729], [9.183, 2.142, 19.507], [0.635, 4.196, 17.361], [0.509, 7.17, 23.732], [9.388, 1.588, 15.623], [1.237, 6.975, 12.585], [3.164, 7.03, 15.912], [1.817, 3.202, 14.086], [2.653, 10.006, 12.816], [6.78, 5.755, 16.353], [5.213, 6.16, 14.84], [9.17, 5.778, 10.686], [2.504, 9.007, 15.339], [8.778, 8.734, 14.362], [9.485, 5.254, 17.818], [0.55, 8.806, 13.641], [9.59, 6.601, 12.648], [0.462, 10.079, 18.211], [8.487, 6.668, 15.198], [7.381, 9.085, 12.645], [5.268, 3.539, 16.422], [7.532, 4.182, 14.888], [0.851, 5.598, 14.288], [4.305, 3.868, 13.883]]}, "structure_after_r2SCAN": {"cell_angstrom": [10.5, 10.5, 29.0], "elements": "O O Si O Si O O O O O Si Si O O O O O O O Si O O Si O O O O O Si O O O O Si O Si O Si O O Si O O O Si O O O Si O Si Si Si Si Si O O O O O O O O O Si Si Si Si O Si O Si O O O Hf O O O O O O O Hf Hf O O O O O Hf Hf O O O O O O Hf Hf O O Hf O Hf O O Hf Hf O Hf Hf O O Hf O Hf O O Hf O O O O O O Hf O Hf O O Hf O O O Hf O Hf Hf O O Hf Hf O Tb Tb Tb Pr O Tb O Tb O Pr O O O Tb O O O O O O", "tags": "11101100100001111100010011001010101110101001101101000000001100000111111121221212111222211121221111211111122112211222122221212222112211121122211211111111111111111111", "positions_angstrom": [[1.124, 0.632, 14.503], [10.269, 4.446, 9.497], [2.262, 0.461, 9.513], [2.556, 7.418, 8.719], [4.025, 10.087, 11.832], [7.39, 1.279, 15.714], [2.048, 0.667, 7.892], [3.734, 3.728, 5.958], [1.305, 9.678, 9.801], [0.396, 8.59, 7.674], [4.088, 7.032, 8.369], [5.14, 9.681, 6.84], [4.251, 5.845, 7.281], [5.063, 0.894, 15.072], [5.155, 5.323, 11.982], [8.89, 1.756, 13.428], [0.407, 7.264, 10.1], [2.072, 4.0, 11.905], [7.866, 5.01, 7.57], [4.957, 4.532, 6.643], [5.914, 10.472, 8.041], [8.274, 10.473, 9.257], [1.022, 4.642, 8.532], [4.654, 8.32, 7.579], [6.324, 1.53, 10.145], [6.325, 9.009, 10.156], [7.579, 8.41, 7.87], [7.849, 2.363, 8.309], [8.374, 2.657, 12.25], [9.134, 9.117, 5.798], [6.652, 2.746, 12.357], [1.551, 3.405, 7.62], [6.935, 4.628, 9.907], [1.189, 8.236, 9.023], [4.897, 8.716, 12.091], [2.683, 3.424, 10.556], [6.971, 6.871, 11.223], [7.139, 3.821, 8.389], [2.563, 2.86, 16.25], [9.204, 5.132, 5.426], [1.837, 9.695, 14.157], [6.347, 9.361, 5.764], [3.873, 10.435, 6.167], [2.411, 4.649, 9.479], [6.46, 8.441, 11.65], [7.524, 7.031, 5.683], [4.313, 3.091, 10.725], [2.032, 1.941, 10.162], [2.306, 0.413, 6.308], [3.63, 10.374, 10.255], [7.704, 5.474, 6.021], [7.001, 9.549, 8.864], [0.225, 5.644, 5.814], [2.143, 3.384, 6.078], [7.676, 8.526, 6.245], [5.615, 3.677, 7.86], [6.231, 4.824, 5.614], [2.024, 1.841, 5.575], [4.924, 6.515, 9.65], [8.786, 2.061, 10.803], [0.423, 7.21, 5.358], [0.58, 5.734, 7.408], [1.295, 9.807, 5.643], [1.266, 4.502, 5.25], [0.193, 8.676, 6.083], [5.913, 5.741, 10.653], [5.457, 2.132, 11.351], [7.866, 1.464, 9.655], [8.9, 4.182, 12.281], [6.268, 0.111, 15.946], [4.846, 0.938, 12.244], [4.582, 5.334, 13.527], [9.694, 6.38, 21.757], [3.264, 6.262, 13.638], [7.944, 9.133, 23.53], [6.197, 7.844, 23.15], [2.837, 0.551, 17.901], [2.698, 3.861, 21.567], [2.69, 8.165, 18.101], [4.448, 1.45, 23.589], [7.84, 2.55, 19.503], [5.463, 0.189, 17.367], [1.024, 5.915, 19.906], [9.7, 2.602, 23.155], [0.946, 0.017, 22.056], [6.202, 3.852, 21.57], [0.95, 1.451, 23.584], [6.491, 8.775, 18.843], [9.704, 9.671, 16.314], [1.377, 3.02, 19.136], [9.695, 7.845, 23.149], [9.617, 6.274, 19.148], [4.441, 9.135, 23.525], [7.945, 6.693, 23.577], [4.4, 2.534, 18.809], [0.965, 0.425, 19.856], [6.457, 4.805, 18.237], [7.89, 5.725, 20.054], [7.946, 5.262, 22.05], [8.275, 8.979, 17.793], [8.804, 0.028, 18.989], [4.548, 5.192, 19.895], [4.497, 9.274, 18.675], [7.05, 9.201, 15.894], [2.882, 6.374, 19.24], [4.443, 6.695, 23.576], [4.446, 3.89, 23.522], [6.215, 2.728, 14.641], [2.673, 1.599, 19.669], [0.942, 9.136, 23.521], [4.444, 5.264, 22.05], [9.49, 4.962, 14.178], [4.253, 0.16, 20.015], [7.95, 1.448, 23.591], [4.446, 0.017, 22.062], [0.948, 3.891, 23.518], [6.163, 6.704, 19.215], [6.2, 9.103, 21.572], [2.697, 6.383, 21.752], [6.2, 2.599, 23.157], [2.699, 1.131, 21.768], [10.059, 8.139, 18.544], [6.196, 6.377, 21.76], [10.49, 3.425, 15.382], [2.693, 9.107, 21.567], [9.698, 3.856, 21.567], [2.699, 2.602, 23.153], [6.199, 1.128, 21.775], [4.15, 1.873, 16.892], [10.298, 1.895, 17.542], [9.697, 1.131, 21.771], [7.948, 0.014, 22.064], [4.424, 7.67, 19.876], [7.92, 6.971, 17.877], [2.386, 5.473, 17.443], [2.695, 7.847, 23.146], [5.101, 6.94, 17.378], [6.086, 3.456, 19.504], [0.945, 5.266, 22.045], [7.95, 3.889, 23.525], [9.69, 9.106, 21.57], [9.648, 1.72, 19.408], [0.978, 3.802, 17.32], [0.946, 6.695, 23.572], [9.631, 1.359, 15.501], [1.416, 6.642, 12.492], [3.432, 6.962, 15.988], [1.952, 3.025, 14.003], [2.78, 9.998, 12.826], [6.898, 5.644, 16.288], [5.455, 6.044, 14.683], [9.169, 5.875, 10.666], [2.571, 9.004, 15.433], [9.032, 8.442, 14.216], [9.924, 4.923, 17.789], [0.814, 8.554, 13.565], [9.698, 6.534, 12.669], [1.004, 9.668, 17.806], [8.75, 6.452, 15.224], [7.52, 9.046, 12.619], [5.456, 3.298, 16.316], [7.693, 4.004, 14.835], [0.971, 5.227, 14.059], [4.433, 3.719, 13.834]]}, "notes_on_the_results": {"known_limit": "Where our DFT code holds a lanthanide's 4f shell in the core, it uses pslibrary's PAW files with an added f projector. That projector was set by agreement with VASP, so a repeat in VASP isn't wholly independent. "}, "run_times": ["melt and quench of 2 cells with the learned potential PET-MAD, 64 runs (164 atoms): 2,642 to 5,636 s each on 4 vCPUs (AMD EPYC, Intel Xeon).", "r²SCAN relaxation in our DFT code, 128 runs (164 atoms): 145 to 1,518 s each on 16 vCPUs (AMD EPYC, Intel Xeon).", "HSE06 single point in our DFT code, 4 runs (164 atoms): 459 to 726 s each on 16 vCPUs (AMD EPYC)."]}